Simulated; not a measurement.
{"formula": "Ca2Ta2VO8", "space_group": "C2/c", "property": "band gap and magnetic moments under pressure", "method": {"name": "r²SCAN+U (U = 1 eV on V), from cells of slightly less and more volume with the shape and atoms relaxed, at 0 K", "program": "dft", "known_error": "In our tests of r²SCAN on nine mostly stiff crystals without moments, the gap's dE/d ln V was on average 1.0 eV from the measured one and its dE/dP 7 meV per GPa, though a soft crystal's error per GPa can be many times that, and those tests say nothing of a magnet's slopes."}, "notes": ["The slopes leave out spin–orbit coupling, which can change them.", "The remaining notes are on the crystal's structure and ground state.", "In our tests on oxides, the gap in r²SCAN with a U missed measured ones by 0.5 eV on average, and was about as often too wide as too narrow.", "r²SCAN+U can choose the wrong magnetic order, or give one to a crystal that really has none."], "caution": "Some of these results are doubtful; see the notes after them.", "structure": {"cell": {"a": 18.749, "b": 6.277, "c": 5.441, "beta": 90.88}, "sites": [["Ca", "8f", 0.2079, 0.1807, 0.2454], ["Ta", "8f", 0.1114, 0.3504, 0.7615], ["V", "4e", 0, 0.1267, 0.25], ["O", "8f", 0.0575, 0.1473, 0.5918], ["O", "8f", 0.0694, 0.3732, 0.0968], ["O", "8f", 0.1816, 0.4419, 0.5047], ["O", "8f", 0.1845, 0.1514, 0.8457]], "relaxed_in": "r²SCAN+U (U = 1 eV on V)", "starting_structure": "a calculated one from the Materials Project"}, "values": {"gap_slope_with_pressure_meV_per_GPa": null, "gap_slope_with_log_volume_eV": null, "least_direct_gap_slope_with_log_volume_eV": null, "log_moment_slope_with_log_volume": 0.24, "hydrostatic_bulk_modulus_GPa": 123}, "ground_state": {"method": "r²SCAN+U", "program": "dft", "energy_above_hull_meV_per_atom": 95, "band_gap_eV": 1.88, "band_gap_with_spin_orbit_eV": 1.86, "magnetic_order": "antiferromagnetic"}, "notes_on_the_results": {"notes": ["With 2% less and more volume (steps of 0.02 in ln V), and the shape and atoms relaxed, in the same magnetic order, the pressure changes by +2.54 and −2.38 GPa, which is a bulk modulus of 123 GPa. Each 1% of volume changes a by 0.60%, b by 0.15% and c by 0.26%, and the angles too.", "The r²SCAN+U gap changes by −94 meV when squeezed and by +105 meV when stretched. Those make no single slope. The squeezed side alone gives a dE/d ln V of 4.69 eV and the stretched side 5.26, and neither counts as a result.", "The least direct gap changes by −88 meV when squeezed and by +100 meV when stretched. Those make no single slope. The squeezed side alone gives a dE/d ln V of 4.42 eV and the stretched side 4.98, and neither counts as a result.", "The integral of the spin density's size, which is 0.23 μB per atom, changes by −0.51% when squeezed and by +0.47% when stretched, so d ln m/d ln V is 0.24.", "The remaining notes are on the crystal's structure and ground state.", "The lowest calculated mixture of competing phases rests on the fitted energy of V, with which that metal's compounds are usually off by 0.1 eV for each of its atoms, and seldom by over 0.3. Alloys and other metal-rich compounds of V are left out in r²SCAN+U, and one of them might lower the mixture."]}, "run_times": {"this_property": ["r²SCAN+U relaxation in a fixed cell, 9 runs (26 atoms, 120 k-points, spin-polarised): from 58 s (4 steps) to 2.9 min (6 steps) on 16 vCPUs, summing to 13 min.", "r²SCAN+U single point with band energies, 3 runs (26 atoms, 120 k-points, bands at 51 k-points, spin-polarised): 42 s to 1.8 min each on 16 vCPUs, summing to 3.8 min.", "Together these used 4.6 vCPU-hours."]}}